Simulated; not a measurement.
{"fragment": "CH2CH2I", "formula": "C2H4I", "covered_by": "acac*, 4 in the cell, or 2.3 a nm²", "abbreviations": {"acac": "acetylacetonate, C5H7O2"}, "face": "Mo(110)", "about": "Part of a network of reactions for the thermal atomic layer deposition of Mo on itself. The slab was cut from the crystal at rev-vdW-DF2's lattice (a = 3.149 Å), and is 6.7 Å thick, with its lowest 50% of atoms held. In rev-vdW-DF2's tests of this slab with Cl, CO and an adatom, a finer k-mesh than the energies' moved an energy of adsorption by up to 0.03 eV (1.5%), a wider cell (where the site was the same) by 0.02 eV (0.8%), and more held layers by 0.02 eV (0.9%), where the percentages are of those energies' mean size. ", "method": "Plane-wave PAW DFT in our DFT code. rev-vdW-DF2 made the structures and vibrations, from starts that learned potentials proposed, and r²SCAN+rVV10, optB88-vdW and RPBE are single points on those structures. optB88-vdW is close kin to rev-vdW-DF2, so their agreement shows little. RPBE has no dispersion, so it binds large fragments too weakly, to the slab and to each other. A star marks what is adsorbed. Energies are electronic, with no zero-point energy unless they say so. PET-MAD ran with D3 dispersion. The slab is Mo100, with its lowest 50 atoms held, in a cell of 1.75 nm² by 25 Å, with a dipole correction. Its k-mesh is 2×2 shifted for structures and 3×3 for energies, which are extrapolated from a Gaussian smearing of 0.2 eV. Each energy had a search for lower electronic states. rev-vdW-DF2's also tested for a magnet, and the other methods have spin only where it found one. In a bond or a structure the slab's atoms are marked (s) and the layer's (l), and z is from the slab's highest atom under the layer alone. Atoms count as bonded within 1.22 times the sum of their covalent radii plus 0.1 Å, and hollows of different stacking aren't told apart. The layer's copies are spectators, and whatever the equation names is added to them. Every structure has that same count, which stay whole on the slab but are arranged anew, and its energy is taken against the layer alone, as its own search arranged it, which needn't be the lowest way. What is added can squeeze the spectators into the rest of a small cell, which can cost more than on a wide face at this coverage. Only a metal atom that is added, bare or in a complex, may bond to spectators, and not if one of its ligands is their like. Any other bond to one counts as another species, and so as another step. Whether such a layer would form, or last at a process's temperature, isn't tested here.", "the_layer_alone_in_rev-vdW-DF2": {"copies_by_their_bonds": {"C to 1 Mo (×2); C to 2 Mo; O to 2 Mo (×2)": 3, "C to 2 Mo (×3); O to 2 Mo; O to 3 Mo": 1}}, "known_errors": ["Against 9 binding energies of H, O and small molecules on Ru, Rh and Ir, derived from measurements, the mean absolute error was 0.33 eV (29% of the mean size) in rev-vdW-DF2, 0.49 (43%) in r²SCAN+rVV10, 0.33 (29%) in optB88-vdW and 0.29 (25%) in RPBE. In rev-vdW-DF2, all of them were too strong. RPBE's error is mostly that of NH₃ and two alkanes, which it binds too weakly or not at all. In rev-vdW-DF2, 7 differences between them of over 0.2 eV (0.61 on average) were 25% off, and 100% had the right sign. So rev-vdW-DF2 missed our pass mark (0.2 eV and 25%, with differences under 50% off and 85% right in sign). Trends between faces are barely tested. No measured case had a halogen, a precursor or a large ligand, or was on Mo or a compound.", "That check is of clean faces. Among spectators only two values were checked, water's binding among O on Ru and CO's barrier to burning among O on Rh (with 0.44 of a layer, against the measured 0.5), and the mean absolute error was 0.18 eV (20% of the mean size) in rev-vdW-DF2, 0.33 (37%) in r²SCAN+rVV10, 0.18 (21%) in optB88-vdW and 0.27 (30%) in RPBE. These are too few for a pass.", "A lower arrangement may exist. A fragment that is no step's reactant has seldom had such a start.", "Of 161 random states and tops on covered faces, a search twice as long from another seed found one lower by over 0.1 eV for 29 (18%), by 1.12 eV at most, and only a higher one for 25. It found one for 1 of the 2 that had none.", "In 14 random cases with no spin in the narrower cells, VASP's r²SCAN+rVV10 gave the saddles' heights over their two ends within 0.008 eV of this program's on average (1.0% of their mean size), and 0.04 eV at worst."], "search": "The learned potential PET-MAD relaxed 73 starts, and then 48 changes to the lowest. Some were set aside, as it broke up (30 starts); a spectator broke up (1 start). Another learned potential relaxed the lowest again. DFT relaxed 4 of the proposed structures.", "run_times": ["a search for a fragment's layers with the learned potential PET-MAD (212 atoms): 4,289 s on 16 vCPUs (AMD EPYC).", "anneals by molecular dynamics, and relaxations with a learned potential, and not DFT (156 atoms): 136 s on one shared H100.", "relaxations with a learned potential, and not DFT, 2 runs (156 to 163 atoms): 2 to 3 s each on one shared H100.", "rev-vdW-DF2 relaxation of a slab in our DFT code, 8 runs (156 to 163 atoms): 382 to 811 s each on 16 vCPUs (AMD EPYC).", "a run of our DFT code that needed more memory, 2 runs (156 atoms): 304 to 345 s each on 16 vCPUs (AMD EPYC).", "rev-vdW-DF2 single point on a slab in our DFT code, with a search for lower electronic states, 2 runs (156 atoms): 426 to 485 s each on 32 vCPUs (AMD EPYC).", "a search for a fragment's poses with the learned potential PET-MAD (107 atoms): 635 s on 16 vCPUs (AMD EPYC).", "a search for a fragment's poses among spectators with the learned potential PET-MAD (163 atoms): 1,220 s on 16 vCPUs (Intel Xeon).", "r²SCAN+rVV10 single point on a slab in our DFT code, with a search for lower electronic states (156 atoms): 420 s on 16 vCPUs (AMD EPYC).", "optB88-vdW single point on a slab in our DFT code, with a search for lower electronic states (156 atoms): 179 s on 16 vCPUs (AMD EPYC).", "RPBE single point on a slab in our DFT code, with a search for lower electronic states (156 atoms): 149 s on 16 vCPUs (AMD EPYC).", "rev-vdW-DF2 single point on a slab in our DFT code, with a search for lower electronic states (156 atoms): 78 s on 16 vCPUs (AMD EPYC)."]}